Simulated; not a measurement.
{"title": "Selective deposition: binding and first reactions of Ru(dmbd)(CO)₃ [tricarbonyl(2,3-dimethylbutadiene)ruthenium] on Si(110), with one H on each top Si atom", "notation": "A star marks what is bound to the surface. ·H marks a molecule or ligand that has taken up a hydrogen. dmbd is 2,3-dimethylbutadiene and CO is carbonyl.", "series": [{"series": "Selective deposition: Ru(dmbd)(CO)₃ [tricarbonyl(2,3-dimethylbutadiene)ruthenium] on each surface", "what_changes": "the surface"}, {"series": "Selective deposition: each precursor on Si(110), with one H on each top Si atom", "what_changes": "the precursor"}], "method": {"slab": "The slab was cut from the bulk crystal, with 5 atomic layers and an H-capped back. The lowest layer and its H are held. For this record DFT relaxed all but the 24 held atoms of the slab's 84 (Si₆₀H₂₄), in a periodic cell of 11.53 by 10.87 Å at 90° (1.25 nm²) that is 32.5 Å high.", "dft": "Plane-wave PAW DFT, with a cutoff of 540 eV (around which the plane waves fade out), a 2×2 mesh of k-points shifted from Γ by 0.5 and 0.5 of a step, Gaussian smearing of 0.01 eV and a dipole correction. Each gas is one molecule in a box, at the same cutoff. Structures were converged on r²SCAN+rVV10's own forces, to 0.03 eV/Å unless a doubt says otherwise, by our optimiser, in which a learned potential only chooses the next point. Each energy is then a single point with a search for lower electronic states, magnetic ones included. The values in HSE06-D3(BJ), optB88-vdW, rev-vdW-DF2 and ωB97M-V are such single points on r²SCAN+rVV10's structures, and not those methods' own minima or saddles.", "search_for_poses": "Poses of the whole molecule were proposed by the learned potential PET-MAD-S 1.6.0 and another learned potential, from 240 starts and by brief heating. DFT relaxed 7 of the lowest. The bound state is the lowest that stayed whole, of those and of the reactions' own starts, and a lower one may exist.", "search_for_reactions": "The sorts of reaction were chosen by rule, from the molecule's groups and the face's sites. Each was searched with the potential PET-MAD (PET-MAD-S 1.6, learned from r²SCAN without spin), with D3(BJ) added, from many docked starts at a few sites of each kind and from the lowest poses, by climbing from half-made bonds and by driving them. A second search with a learned potential proposed further paths. DFT followed the likeliest paths of the likeliest sorts, going by their tops and by how firmly their products are held. A product is its own path's, and a lower one may lie at another site. A saddle has a negative curvature in DFT, and was followed down on both sides. No barrier was searched for between the gas, the bound state and a path's own start. A lower path, or another reaction altogether, may exist.", "warnings": "The optimiser's points go through the program's interface for dynamics, which can warn of a trajectory's energy whenever the search jumps to an unrelated structure. A real change of electronic state at a given structure shows against its single point, and is then listed as a doubt.", "states": "All of these are r²SCAN+rVV10's, unless a key names another method. An atom's number is its place in the cell, and a bonded neighbour is any atom within about 1.3 times the sum of the covalent radii, which at a saddle can be a mere contact. Energies count from the surface before the step, with any arriving gas far away. An imaginary wavenumber is from DFT's curvature along a direction that the optimiser's model gave, so its size is a lower limit. Bader's charges are left out where their basins were doubtful, and on a slab with covalent bonds between like atoms, where their signs can mislead. Löwdin's are on another scale, and are too positive by the electrons that their orbitals miss, as their mean shows. A slab's gap and edges are those of the whole thin slab at its k-points, surface states and underside included, so they aren't the material's own. Those points omit Γ, so they can overstate even the slab's gap, and serve only to compare states. Where a molecule has no bound empty level, its LUMO is a state of its box. The dipole is the whole cell's, and is positive where its positive end is on top. Lists of vibrations hold the other atoms still, and so can give a smaller imaginary one. Positions are those of the molecule and the atoms that hold it, with the vacuum along +z."}, "known_errors": ["This method's transition states missed our check against measurements: r²SCAN+rVV10 put 18 of 19, mostly of small molecules on silicon and metals, lower against the gas than experiments do, and was off by 0.38 eV on average (76% of their mean size, or 3.7 decades in a rate at 250 °C), and rev-vdW-DF2 by 0.30 eV (59%). A second check judged r²SCAN+rVV10's mean errors by pass marks that we fixed beforehand. Its measurements are mostly of small molecules, and its desorptions mostly of weakly bound ones, near 200 K. The 55 free-energy barriers to desorption from metals were 22% off, mostly too high, which passes, but is no better than guessing one value for all (rev-vdW-DF2 was 30% off, mostly too low, and misses). Without Au and Ag r²SCAN+rVV10's error is 32%, which would miss. The 31 on bare oxides and graphite were 18% off, which passes (rev-vdW-DF2 was 29% off, and misses). The 20 prefactors of desorption were 1.5 decades off, mostly too high, which only just passes, but is no better than guessing one value for all. The 16 free-energy barriers to a first reaction on metals were 26% off, mostly too low, which misses (rev-vdW-DF2 was 26% off, mostly too low, and misses). The 14 free-energy barriers to a layer's decomposition on metals were 51% off, mostly too high, which misses, and is no better than guessing one value for all (rev-vdW-DF2 was 50% off, and misses). The worst was four times too high, in a perfect layer that left its fragments no free site, and 3 more layers gave no value. The 10 chances that a precursor reacts at a collision were 4.2 decades off, too high in 8, which misses, and is no better than guessing one value for all (rev-vdW-DF2 was 4.0 decades off, too high in 8, and misses). About half of those references are our estimates from the dose that saturates a face, whereas the calculation is for its best site. The 12 chances that H₂ or CH₄ reacts at a collision with a metal were 1.6 decades off, too high in 12, which passes (rev-vdW-DF2 was 1.0 decades off, too high in 10, and passes). The 43 full layers' densities were 27% off, which misses. On metals the outcome was right for 42 of 43 molecules that react on heating, and 18 of 27 that leave whole, which misses. Another 5 of its slowest cases hadn't ended. No rate was checked for a precursor of Mo, Ru or Hf, on a native oxide, or for any precursor on a layer.", "In r²SCAN+rVV10, 39 bound states moved by 0.02 eV on average (1% of the binding), and by 0.2 eV at most. The tops of 34 fastest reactions moved by 0.11 eV (11% of the barrier): four were lower by 0.1 to 0.5 eV, and three were higher, the worst by 0.8 and 1.2 eV. Once a slower reaction's top fell by 0.5 eV, which made it the fastest. Both searches share their potentials and their rules for sites, so they can miss the same path.", "Outside the rates, energies are electronic ones, extrapolated to no smearing, with no zero-point, thermal or entropy terms and no spin–orbit coupling. They hold for this slab and coverage, and the slab's size wasn't varied for this case.", "The face is one ideal slab, without steps, defects or impurities other than any that its description names, and it carries one such molecule in each cell.", "These are calculated steps on ideal slabs, and no forecast of whether or where a film grows, even where the methods agree. A rule that we built on such steps called 22 of 50 published cases of selective deposition rightly (44%), where always saying “no selectivity” gets 25."], "doubts": ["Some of these results are doubtful; see the notes after them."], "binding": {"value": {"quantity": "adsorption energy, which is negative where it binds. With its sign turned it's the barrier to desorption, if none lies in the way of adsorption", "eV": {"r²SCAN+rVV10": -0.46, "HSE06-D3(BJ)": -0.54, "optB88-vdW": -0.63, "rev-vdW-DF2": -0.44, "ωB97M-V": -0.55}, "agreement": "The slab's 5 methods with dispersion agree on the sign, and span 0.19 eV, or 41% of r²SCAN+rVV10's value."}, "relaxed_poses_above_the_lowest_in_r²SCAN+rVV10_eV": "0.00, 0.02, 0.03, 0.03, 0.03, 0.04, 0.04. These are the relaxations' own energies, before any search for a lower magnetic state.", "held_by": "no bond or hydrogen bond, going by distances", "shortest_distances_Å": {"its H to the face's H": 2.3}, "states": {"the surface alone": {"bonded_neighbours_Å": {"Si56": "H80 1.50, Si53 2.34, Si49 2.34, Si38 2.35", "H77": "Si53 1.50"}, "loewdin_charges_e": {"Si56": 0.14, "H77": -0.05, "mean of all atoms": 0.04}, "gap_eV": {"r²SCAN+rVV10": 2.07, "HSE06-D3(BJ)": 2.5}, "band_edges_from_the_vacuum_eV": {"r²SCAN+rVV10": {"highest_filled": -5.3, "lowest_empty": -3.23}, "HSE06-D3(BJ)": {"highest_filled": -5.52, "lowest_empty": -3.02}}, "dipole_e_Å": 0.0}, "the free molecule": {"bonded_neighbours_Å": {"Ru85": "C104 1.91, C102 1.91, C106 1.91, C91 2.20, C86 2.20, C89 2.21, C87 2.21", "H95": "C88 1.09", "H97": "C90 1.09"}, "loewdin_charges_e": {"Ru85": 0.75, "H95": 0.2, "H97": 0.2, "mean of all atoms": 0.05}, "homo_lumo_gap_eV": {"r²SCAN+rVV10": 4.22, "HSE06-D3(BJ)": 5.02}}, "the bound molecule": {"bonded_neighbours_Å": {"Si56": "H80 1.50, Si49 2.35, Si53 2.35, Si38 2.35", "H77": "Si53 1.50", "Ru85": "C102 1.91, C104 1.91, C106 1.91, C86 2.20, C91 2.20, C87 2.21, C89 2.22", "H95": "C88 1.09", "H97": "C90 1.09"}, "loewdin_charges_e": {"Si56": 0.13, "H77": -0.07, "Ru85": 0.75, "H95": 0.18, "H97": 0.19, "mean of all atoms": 0.04}, "gap_eV": {"r²SCAN+rVV10": 2.06, "HSE06-D3(BJ)": 2.5}, "dipole_e_Å": 0.01}}, "vibrations": {"method": "r²SCAN+rVV10, harmonic, with imaginary wavenumbers written as negative", "moving_atoms": "C9H10O3Ru", "zero_point_energy_less_the_reactants_eV": 0.01, "wavenumbers_per_cm": [3195, 3192, 3125, 3116, 3115, 3112, 3086, 3082, 3015, 3010, 2092, 2038, 2007, 1511, 1502, 1492, 1483, 1467, 1464, 1436, 1402, 1396, 1349, 1276, 1204, 1045, 1044, 1022, 1004, 1001, 946, 931, 924, 822, 792, 728, 625, 590, 570, 536, 513, 508, 490, 477, 462, 460, 454, 446, 437, 399, 386, 357, 333, 205, 193, 169, 164, 95, 92, 82, 77, 75, 64, 41, 37, 28, 22, 15, 13]}, "positions_Å": "Si38 3.85 6.80 12.96; Si49 5.76 4.08 14.88; Si53 1.92 4.09 14.86; Si56 3.84 5.43 14.87; H77 1.91 3.21 16.07; H80 3.83 6.32 16.07; Ru85 5.86 2.22 19.87; C86 5.09 4.06 20.81; C87 4.18 3.66 19.77; C88 3.88 4.57 18.62; C89 3.65 2.34 19.87; C90 2.72 1.76 18.85; C91 4.08 1.57 21.00; H92 5.62 4.99 20.66; H93 4.85 3.85 21.85; H94 4.68 5.29 18.47; H95 3.72 4.03 17.69; H96 2.97 5.14 18.83; H97 2.91 2.13 17.85; H98 1.68 2.02 19.11; H99 2.79 0.67 18.85; H100 3.80 0.52 21.00; H101 4.12 2.01 21.99; C102 7.04 3.20 18.74; O103 7.73 3.86 18.10; C104 5.94 0.62 18.83; O105 5.95 -0.36 18.24; C106 7.12 1.76 21.24; O107 7.83 1.51 22.10"}, "reactions": [{"sort": "loss of its CO to the gas", "equation": "Ru(dmbd)(CO)₃ → Ru(dmbd)(CO)₂* + CO", "reacting_bonds": {"where_the_path's_search_began": "at a SiH bonded to three Si", "bonds_to_break": ["Ru85–C102"], "pairs_that_the_search_drew_together": ["Ru85–H76", "Ru85–Si52"], "bonds_free_to_break_or_stay": ["Si52–H76"]}, "outcome": "One saddle was found on the path.", "values": [{"quantity": "barrier, from the bound molecule to the highest saddle", "eV": {"r²SCAN+rVV10": 1.64, "HSE06-D3(BJ)": 1.6, "optB88-vdW": 1.53, "rev-vdW-DF2": 1.61, "ωB97M-V": 1.51}, "agreement": "The slab's 5 methods with dispersion span 0.13 eV, or 8% of r²SCAN+rVV10's value."}, {"quantity": "energy of the highest saddle, from the reactants apart", "eV": {"r²SCAN+rVV10": 1.18, "HSE06-D3(BJ)": 1.05, "optB88-vdW": 0.9, "rev-vdW-DF2": 1.17, "ωB97M-V": 0.96}, "agreement": "The slab's 5 methods with dispersion agree on the sign, and span 0.28 eV, or 24% of r²SCAN+rVV10's value."}, {"quantity": "reaction energy with all the products on the surface, from the reactants apart", "eV": {"r²SCAN+rVV10": 0.78, "HSE06-D3(BJ)": 0.51, "optB88-vdW": 0.55, "rev-vdW-DF2": 0.77, "ωB97M-V": 0.38}, "agreement": "The slab's 5 methods with dispersion agree on the sign, and span 0.40 eV, or 51% of r²SCAN+rVV10's value."}, {"quantity": "reaction energy with the by-product in the gas, from the reactants apart", "eV": {"r²SCAN+rVV10": 0.92, "HSE06-D3(BJ)": 0.68, "optB88-vdW": 0.75, "rev-vdW-DF2": 0.91, "ωB97M-V": 0.55}, "agreement": "The slab's 5 methods with dispersion agree on the sign, and span 0.37 eV, or 40% of r²SCAN+rVV10's value."}, {"quantity": "desorption energy of the by-product, which includes the surface's relaxation afterwards, with no barrier searched for", "eV": {"r²SCAN+rVV10": 0.14, "HSE06-D3(BJ)": 0.17, "optB88-vdW": 0.2, "rev-vdW-DF2": 0.14, "ωB97M-V": 0.16}, "agreement": "The slab's 5 methods with dispersion agree on the sign, and span 0.06 eV, or 43% of r²SCAN+rVV10's value."}], "states": [{"state": "the path's start", "is": "a minimum", "energy_eV": -0.37, "lengths_Å": {"Ru85–C102": 1.91, "Ru85–H76": 3.87, "Ru85–Si52": 5.22, "Si52–H76": 1.5}, "bonded_neighbours_Å": {"Si52": "H76 1.50, Si57 2.35, Si59 2.35, Si47 2.35", "H76": "Si52 1.50", "Ru85": "C104 1.91, C102 1.91, C106 1.91, C91 2.20, C86 2.20, C89 2.21, C87 2.22", "C102": "O103 1.15, Ru85 1.91"}, "loewdin_charges_e": {"Si52": 0.14, "H76": -0.06, "Ru85": 0.75, "C102": 0.19, "mean of all atoms": 0.04}, "gap_eV": {"r²SCAN+rVV10": 2.06, "HSE06-D3(BJ)": 2.5}, "dipole_e_Å": 0.23}, {"state": "the saddle", "is": "a saddle", "energy_eV": 1.18, "lengths_Å": {"Ru85–C102": 2.81, "Ru85–H76": 2.29, "Ru85–Si52": 3.47, "Si52–H76": 1.52}, "imaginary_wavenumber_per_cm": 75, "bonded_neighbours_Å": {"Si52": "H76 1.52, Si57 2.34, Si59 2.35, Si47 2.38", "H76": "Si52 1.52", "Ru85": "C106 1.87, C104 1.88, C91 2.09, C86 2.22, C89 2.25, C87 2.30", "C102": "O103 1.13"}, "loewdin_charges_e": {"Si52": 0.16, "H76": -0.09, "Ru85": 0.67, "C102": 0.18, "mean of all atoms": 0.04}, "gap_eV": {"r²SCAN+rVV10": 1.97, "HSE06-D3(BJ)": 2.5}, "dipole_e_Å": 0.19}, {"state": "the path's end", "is": "a minimum", "energy_eV": 0.78, "lengths_Å": {"Ru85–C102": 5.52, "Ru85–H76": 1.77, "Ru85–Si52": 2.69, "Si52–H76": 1.68}, "bonded_neighbours_Å": {"Si52": "H76 1.68, Si57 2.34, Si59 2.36, Si47 2.43, Ru85 2.69", "H76": "Si52 1.68, Ru85 1.77", "Ru85": "H76 1.77, C106 1.89, C104 1.89, C91 2.15, C86 2.22, C89 2.23, C87 2.30, Si52 2.69", "C102": "O103 1.13"}, "loewdin_charges_e": {"Si52": 0.12, "H76": -0.09, "Ru85": 0.68, "C102": 0.26, "mean of all atoms": 0.04}, "gap_eV": {"r²SCAN+rVV10": 2.03, "HSE06-D3(BJ)": 2.47}, "dipole_e_Å": 0.32}, {"state": "the surface after the step", "is": "a minimum", "lengths_Å": {"Ru85–H76": 1.77, "Ru85–Si52": 2.68, "Si52–H76": 1.68}, "bonded_neighbours_Å": {"Si52": "H76 1.68, Si57 2.34, Si59 2.36, Si47 2.43, Ru85 2.68", "H76": "Si52 1.68, Ru85 1.77", "Ru85": "H76 1.77, C104 1.89, C106 1.89, C91 2.15, C86 2.22, C89 2.23, C87 2.30, Si52 2.68"}, "loewdin_charges_e": {"Si52": 0.12, "H76": -0.09, "Ru85": 0.68, "mean of all atoms": 0.04}, "gap_eV": {"r²SCAN+rVV10": 2.03, "HSE06-D3(BJ)": 2.47}, "band_edges_from_the_vacuum_eV": {"r²SCAN+rVV10": {"highest_filled": -4.83, "lowest_empty": -2.8}, "HSE06-D3(BJ)": {"highest_filled": -5.1, "lowest_empty": -2.63}}, "dipole_e_Å": 0.32}, {"state": "the leaving gas", "is": "a molecule of CO", "bonded_neighbours_Å": {"C102": "O103 1.13"}, "loewdin_charges_e": {"C102": 0.27, "mean of all atoms": 0.09}, "homo_lumo_gap_eV": {"r²SCAN+rVV10": 7.82, "HSE06-D3(BJ)": 9.19}}], "vibrations_at_its_top": {"method": "r²SCAN+rVV10, harmonic, with imaginary wavenumbers written as negative", "moving_atoms": "C9H11O3Ru", "zero_point_energy_less_the_reactants_eV": -0.05, "wavenumbers_per_cm": [3188, 3153, 3138, 3126, 3108, 3089, 3081, 3075, 3020, 3016, 2096, 2025, 1975, 1931, 1517, 1506, 1489, 1483, 1471, 1464, 1445, 1403, 1395, 1346, 1267, 1201, 1051, 1035, 1031, 1015, 995, 992, 927, 906, 854, 773, 725, 646, 621, 588, 576, 569, 538, 529, 509, 480, 471, 463, 430, 409, 395, 351, 325, 230, 212, 199, 180, 171, 139, 117, 106, 99, 90, 78, 67, 63, 51, 44, 33, 26, 21, -84]}, "positions_Å": {"the saddle": "Si47 9.61 8.17 13.01; Si52 9.60 9.55 14.95; Si57 7.67 10.88 14.90; Si59 11.55 10.86 14.89; H76 9.57 8.67 16.19; Ru85 9.53 9.25 18.41; C86 7.37 9.68 18.64; C87 7.58 8.41 19.28; C88 6.79 7.23 18.84; C89 8.62 8.33 20.24; C90 8.95 7.10 21.02; C91 9.34 9.56 20.47; H92 6.68 9.68 17.80; H93 7.34 10.59 19.23; H94 6.51 7.32 17.78; H95 7.29 6.27 18.98; H96 5.85 7.20 19.41; H97 8.61 6.17 20.56; H98 8.49 7.16 22.01; H99 10.03 7.02 21.18; H100 10.24 9.48 21.08; H101 8.79 10.48 20.66; C102 9.72 6.50 17.87; O103 10.20 5.70 18.52; C104 11.36 8.83 18.59; O105 12.47 8.61 18.77; C106 9.80 11.06 18.01; O107 9.88 12.21 18.07", "the surface after the step": "Si47 9.60 8.20 13.11; Si52 9.57 9.57 15.12; Si57 7.65 10.90 14.89; Si59 11.54 10.84 14.88; H76 9.24 8.31 16.19; Ru85 9.60 9.06 17.75; C86 7.50 9.43 18.39; C87 7.77 8.06 18.71; C88 6.82 6.98 18.29; C89 8.94 7.78 19.45; C90 9.40 6.39 19.78; C91 9.67 8.94 19.90; H92 6.70 9.62 17.69; H93 7.57 10.18 19.17; H94 6.27 7.24 17.39; H95 7.29 6.01 18.15; H96 6.08 6.87 19.09; H97 9.22 5.69 18.97; H98 8.87 6.02 20.66; H99 10.47 6.39 20.01; H100 10.63 8.77 20.36; H101 9.12 9.77 20.34; C104 11.35 8.35 17.82; O105 12.37 7.91 18.11; C106 9.90 10.92 17.85; O107 9.98 12.04 18.09"}}, {"sort": "addition of the face's Si–H to its dmbd ligand and its Ru", "equation": "Si–H* + Ru(dmbd)(CO)₃ → Si–Ru(CO)₃(dmbd·H)*", "reacting_bonds": {"where_the_path's_search_began": "at a SiH bonded to three Si, with that group's own hydrogen", "bonds_to_form": ["H76–C86", "Ru85–Si52"], "bonds_to_break": ["Si52–H76"], "bonds_free_to_break_or_stay": ["Ru85–C86"]}, "outcome": "Two saddles were found on the path.", "values": [{"quantity": "barrier, from the bound molecule to the highest saddle", "eV": {"r²SCAN+rVV10": 1.53, "HSE06-D3(BJ)": 1.38, "optB88-vdW": 1.54, "rev-vdW-DF2": 1.5, "ωB97M-V": 1.58}, "agreement": "The slab's 5 methods with dispersion span 0.20 eV, or 13% of r²SCAN+rVV10's value."}, {"quantity": "energy of the highest saddle, from the reactants apart", "eV": {"r²SCAN+rVV10": 1.07, "HSE06-D3(BJ)": 0.84, "optB88-vdW": 0.91, "rev-vdW-DF2": 1.06, "ωB97M-V": 1.03}, "agreement": "The slab's 5 methods with dispersion agree on the sign, and span 0.23 eV, or 21% of r²SCAN+rVV10's value."}, {"quantity": "reaction energy with all the products on the surface, from the reactants apart", "eV": {"r²SCAN+rVV10": 0.4, "HSE06-D3(BJ)": 0.19, "optB88-vdW": 0.26, "rev-vdW-DF2": 0.47, "ωB97M-V": 0.3}, "agreement": "The slab's 5 methods with dispersion agree on the sign, and span 0.28 eV, or 70% of r²SCAN+rVV10's value."}], "notes": ["HSE06-D3(BJ)'s values are less sure, since the program warned of saddle 1 (dispersion reference change)."], "states": [{"state": "saddle 2", "is": "a saddle", "energy_eV": 1.07, "lengths_Å": {"H76–C86": 1.64, "Ru85–Si52": 2.67, "Si52–H76": 2.04, "Ru85–C86": 2.26}, "angles_deg": {"Si52–H76–C86": 176, "Ru85–C86–H76": 49, "H76–Si52–Ru85": 40, "C86–Ru85–Si52": 96}, "imaginary_wavenumber_per_cm": 1044, "bonded_neighbours_Å": {"Si52": "Si57 2.36, Si59 2.36, Si47 2.44, Ru85 2.67", "H76": "Ru85 1.70", "Ru85": "H76 1.70, C104 1.91, C106 1.92, C102 1.95, C91 2.18, C86 2.26, Si52 2.67", "C86": "H92 1.09, H93 1.10, C87 1.50, Ru85 2.26"}, "loewdin_charges_e": {"Si52": -0.02, "H76": 0.06, "Ru85": 0.68, "C86": -0.45, "mean of all atoms": 0.04}, "gap_eV": {"r²SCAN+rVV10": 2.04, "HSE06-D3(BJ)": 2.48}, "dipole_e_Å": 0.12, "other_bonds_since_the_reactants": "Ru85–C87 and Ru85–C89 parted"}, {"state": "the path's end", "is": "a minimum", "energy_eV": 0.4, "lengths_Å": {"H76–C86": 1.14, "Ru85–Si52": 2.64, "Si52–H76": 3.09, "Ru85–C86": 2.61}, "bonded_neighbours_Å": {"Si52": "Si59 2.35, Si57 2.37, Si47 2.44, Ru85 2.64", "H76": "C86 1.14, Ru85 1.94", "Ru85": "C106 1.84, C104 1.93, C102 1.97, C91 2.15, H76 1.94, Si52 2.64", "C86": "H92 1.09, H93 1.10, H76 1.14, C87 1.50"}, "loewdin_charges_e": {"Si52": -0.13, "H76": 0.13, "Ru85": 0.67, "C86": -0.41, "mean of all atoms": 0.04}, "gap_eV": {"r²SCAN+rVV10": 1.77, "HSE06-D3(BJ)": 2.33}, "dipole_e_Å": 0.33, "other_bonds_since_the_reactants": "H76–Ru85 formed, and Ru85–C87 and Ru85–C89 parted"}]}], "rates": {"about": "Rates are by transition-state theory, from each named method's energies on r²SCAN+rVV10's structures, with a value for each temperature. The spread is the range of the methods' logarithms. rev-vdW-DF2 and optB88-vdW are close kin, so their agreement shows little. Gases are ideal, with their translation, rigid rotation, symmetry number and spin. Calculated vibrations are r²SCAN+rVV10's harmonic ones, of the whole molecule and of the surface's light atoms that it engages. A small imaginary one counts as real, and any under 50 cm⁻¹ is raised to that. Estimated vibrations come from a rule of ours, which turns a gas's rigid motions into soft vibrations and is fitted to calculated ones, so their prefactors are only typical ones. On 919 calculated states, most of them outside that fit, it misses the free energy's thermal part by 12% on average (about 13-fold in a rate at 280 °C), and by far more with bulky ligands, so it's shifted to match a like calculated state where there is one. Every site is taken to cover 0.2 nm², to match the calculated one, to ignore its neighbours and to trap each molecule that strikes it while it's empty. Desorption follows from that by detailed balance. “At once” marks a constant over kT/h, about 10¹³ s⁻¹, where this theory fails and no spread is given. A reaction's rate is how fast an unreacted site is converted for good, if that were its only reaction. A product can fall back until its by-product leaves, or until a further step uses it up, which is assumed to take a second. Only the time that a site spends unreacted is counted, so a rate can exceed that step's. The rate includes the wait for a molecule, so it can't exceed the collisions, and methods that all reach that limit may still differ on the barrier. Tunnelling, other conformers and a weakly bound molecule's free gliding are left out, so the spread isn't the whole error. These are single steps on an ideal face, and not rates of growth.", "celsius": [150, 250, 350, 450], "gas_pressure_Pa": 10, "log10_collisions_with_a_site_per_second": [4.2, 4.1, 4.1, 4.1], "the_whole_molecule": {"vibrations": "calculated", "entropy_of_adsorption_J_per_mol_K_at_250_C_and_1_bar": -187, "desorption": {"log10_rate_constant_per_second": {"r²SCAN+rVV10": ["at once", "at once", "at once", "at once"], "rev-vdW-DF2": ["at once", "at once", "at once", "at once"], "optB88-vdW": [11.5, 12.7, "at once", "at once"], "HSE06-D3(BJ)": [12.5, "at once", "at once", "at once"], "ωB97M-V": [12.5, "at once", "at once", "at once"]}}, "log10_share_of_sites_taken_if_it_did_not_react": {"r²SCAN+rVV10": [-9.3, -10.2, -10.7, -11.1], "rev-vdW-DF2": [-9.5, -10.4, -10.9, -11.3], "optB88-vdW": [-7.3, -8.6, -9.4, -10.0], "HSE06-D3(BJ)": [-8.3, -9.4, -10.1, -10.6], "ωB97M-V": [-8.3, -9.4, -10.1, -10.5], "spread": [2.2, 1.8, 1.5, 1.3]}}, "reactions": [{"equation": "Ru(dmbd)(CO)₃ → Ru(dmbd)(CO)₂* + CO", "vibrations": "calculated", "over_its_transition_state_from_the_bound_molecule": {"log10_prefactor_per_second_at_250_C": 13.4, "arrhenius_activation_energy_eV_at_250_C": {"r²SCAN+rVV10": 1.61, "rev-vdW-DF2": 1.58, "optB88-vdW": 1.5, "HSE06-D3(BJ)": 1.57, "ωB97M-V": 1.48}, "log10_rate_constant_per_second": {"r²SCAN+rVV10": [-5.9, -2.2, 0.3, 2.1], "rev-vdW-DF2": [-5.5, -1.9, 0.6, 2.3], "optB88-vdW": [-4.5, -1.1, 1.2, 2.9], "HSE06-D3(BJ)": [-5.3, -1.8, 0.7, 2.4], "ωB97M-V": [-4.3, -0.9, 1.4, 3.0], "spread": [1.6, 1.3, 1.1, 0.9]}}, "log10_reverse_rate_constant_per_second": {"r²SCAN+rVV10": [7.1, 8.0, 8.6, 9.1], "rev-vdW-DF2": [7.0, 8.0, 8.6, 9.0], "optB88-vdW": [7.7, 8.4, 9.0, 9.4], "HSE06-D3(BJ)": [5.3, 6.6, 7.4, 8.0], "ωB97M-V": [4.9, 6.2, 7.1, 7.8], "spread": [2.8, 2.2, 1.9, 1.6]}, "desorption_of_its_by_product": {"log10_rate_constant_per_second": {"r²SCAN+rVV10": [12.9, "at once", "at once", 13.2], "rev-vdW-DF2": [12.9, "at once", "at once", 13.1], "optB88-vdW": [12.2, 12.5, 12.6, 12.7], "HSE06-D3(BJ)": [12.6, 12.8, 12.9, 13.0], "ωB97M-V": [12.7, 12.9, 13.0, 13.0], "spread": [0.7, null, null, 0.5]}}, "log10_chance_that_a_colliding_molecule_reacts_before_it_leaves": {"r²SCAN+rVV10": [-19.3, -16.5, -14.5, -13.1], "rev-vdW-DF2": [-19.2, -16.4, -14.4, -13.0], "optB88-vdW": [-16.0, -13.8, -12.3, -11.1], "HSE06-D3(BJ)": [-17.8, -15.3, -13.5, -12.2], "ωB97M-V": [-16.8, -14.4, -12.8, -11.6], "spread": [3.3, 2.7, 2.2, 2.0]}, "log10_rate_per_site_per_second_if_it_were_the_only_reaction": {"r²SCAN+rVV10": [-15.1, -12.3, -10.4, -9.0], "rev-vdW-DF2": [-15.0, -12.2, -10.3, -8.9], "optB88-vdW": [-11.8, -9.6, -8.2, -7.1], "HSE06-D3(BJ)": [-13.6, -11.1, -9.4, -8.1], "ωB97M-V": [-12.6, -10.3, -8.7, -7.5], "spread": [3.3, 2.7, 2.2, 1.9]}}, {"equation": "Si–H* + Ru(dmbd)(CO)₃ → Si–Ru(CO)₃(dmbd·H)*", "note": "By r²SCAN+rVV10 at 150 °C its product mostly falls back, so its rate rests on the assumed further step, and would be higher if that is quicker.", "vibrations": "calculated and estimated", "over_its_transition_state_from_the_bound_molecule": {"log10_prefactor_per_second_at_250_C": 13.4, "log10_rate_constant_per_second": {"r²SCAN+rVV10": [-3.9, -0.6, 1.6, 3.2], "rev-vdW-DF2": [-3.5, -0.3, 1.9, 3.5], "optB88-vdW": [-4.0, -0.7, 1.6, 3.2], "HSE06-D3(BJ)": [-2.1, 0.8, 2.8, 4.3], "ωB97M-V": [-4.5, -1.1, 1.2, 2.9], "spread": [2.4, 1.9, 1.6, 1.4]}}, "log10_rate_per_site_per_second_if_it_were_the_only_reaction": {"r²SCAN+rVV10": [-18.4, -17.5, -16.9, -16.4], "rev-vdW-DF2": [-19.2, -18.1, -17.4, -16.8], "optB88-vdW": [-16.7, -16.1, -15.7, -15.4], "HSE06-D3(BJ)": [-15.9, -15.4, -15.1, -14.9], "ωB97M-V": [-17.2, -16.5, -16.0, -15.7], "spread": [3.3, 2.7, 2.3, 1.9]}}]}, "notes_on_the_results": {"doubts": ["D3's coefficients for Ru switch near these structures, by a step of about 0.08 eV for each such atom, so HSE06-D3(BJ)'s values are less sure."]}, "run_times": ["placing of the adsorbate's starts, by geometry alone: 4 s on 4 vCPUs (AMD EPYC).", "relaxations with a learned potential, and not DFT, 2 runs (107 atoms): 2 to 34 s each on one shared H100.", "anneals by molecular dynamics, and relaxations with a learned potential, and not DFT, 3 runs (105 to 107 atoms): 16 to 42 s each on one shared H100.", "search for poses with the learned potential PET-MAD-S 1.6.0 and D3 (107 atoms): 1,161 s on 16 vCPUs (Intel Xeon).", "r²SCAN+rVV10 relaxation, with the learned potential PET-MAD choosing the steps, 14 runs (84 to 107 atoms): 37 to 393 s each on 16 vCPUs (AMD EPYC, Intel Xeon).", "r²SCAN+rVV10 single point, with a search for lower electronic states, 16 runs (84 to 107 atoms): 74 to 685 s each on 16 vCPUs (AMD EPYC, Intel Xeon).", "r²SCAN+rVV10 relaxation of a molecule in the DFT code, with the learned potential PET-MAD choosing the steps (23 atoms): 43 s on 16 vCPUs (AMD EPYC).", "r²SCAN+rVV10 single point of a molecule in the DFT code, with a search for lower electronic states (23 atoms): 45 s on 16 vCPUs (AMD EPYC).", "search for the step's paths with the learned potential PET-MAD and D3(BJ), 2 runs (107 atoms): 3,162 to 3,461 s each on 16 vCPUs (AMD EPYC, Intel Xeon).", "first guesses at the step's saddles with the learned potential PET-MAD and D3(BJ), 2 runs (107 atoms): 317 to 389 s each on 16 vCPUs (Intel Xeon).", "searches for saddles and their ends with a learned potential, and not DFT, 6 runs (107 atoms): 27 to 324 s each on one shared H100.", "turning groups about their bonds, with no energies, 2 runs: 2 to 6 s each on 4 vCPUs (Intel Xeon).", "checks of the proposed structures with the learned potential PET-MAD and D3(BJ), 2 runs (107 atoms): 167 to 286 s each on 8 vCPUs (AMD EPYC).", "r²SCAN+rVV10 search for saddles and their ends in the DFT code, with the learned potential PET-MAD choosing the steps, 2 runs (107 atoms): 1,498 to 2,216 s each on 32 vCPUs (Intel Xeon).", "r²SCAN+rVV10 search for saddles and their ends in the DFT code, with the learned potential PET-MAD choosing the steps, 2 runs (107 atoms): 2,883 to 4,219 s each on 16 vCPUs (Intel Xeon).", "rev-vdW-DF2 single point of a molecule in the DFT code, with a search for lower electronic states (23 atoms): 19 s on 16 vCPUs (AMD EPYC).", "optB88-vdW single point of a molecule in the DFT code, with a search for lower electronic states (23 atoms): 19 s on 16 vCPUs (AMD EPYC).", "HSE06-D3(BJ) single point of a molecule in the DFT code, with a search for lower electronic states (23 atoms): 10 s on one H200.", "ωB97M-V single point of a molecule in the DFT code, with a search for lower electronic states (23 atoms): 23 s on one H200.", "rev-vdW-DF2 single point, with a search for lower electronic states, 2 runs (84 to 107 atoms): 80 to 199 s each on 16 vCPUs (AMD EPYC, Intel Xeon).", "optB88-vdW single point, with a search for lower electronic states, 2 runs (84 to 107 atoms): 117 to 236 s each on 16 vCPUs (Intel Xeon).", "HSE06-D3(BJ) single point, with a search for lower electronic states, 2 runs (84 to 107 atoms): 457 to 1,077 s each on 16 vCPUs (Intel Xeon).", "ωB97M-V single point, with a search for lower electronic states, 2 runs (84 to 107 atoms): 1,241 to 8,069 s each on 16 vCPUs (AMD EPYC, Intel Xeon).", "rev-vdW-DF2 single points on 4 structures in the DFT code, with a search for lower electronic states, 2 runs (107 atoms): 742 to 949 s each on 16 vCPUs (Intel Xeon).", "optB88-vdW single points on 4 structures in the DFT code, with a search for lower electronic states, 2 runs (107 atoms): 486 to 812 s each on 16 vCPUs (Intel Xeon).", "HSE06-D3(BJ) single points on 4 structures in the DFT code, with a search for lower electronic states, 2 runs (107 atoms): 4,250 to 4,591 s each on 16 vCPUs (Intel Xeon).", "a run of the DFT code that needed more memory, 2 runs (105 to 107 atoms): 2,352 to 25,476 s each on 16 vCPUs (AMD EPYC, Intel Xeon).", "ωB97M-V single points on 4 structures in the DFT code, with a search for lower electronic states, 2 runs (107 atoms): 10,440 to 11,023 s each on 32 vCPUs (AMD EPYC, Intel Xeon).", "r²SCAN+rVV10 relaxation of a molecule in the DFT code, with the learned potential PET-MAD choosing the steps (2 atoms): 19 s on 8 vCPUs (Intel Xeon).", "r²SCAN+rVV10 single point of a molecule in the DFT code, with a search for lower electronic states (2 atoms): 27 s on 8 vCPUs (Intel Xeon).", "rev-vdW-DF2 single point of a molecule in the DFT code, with a search for lower electronic states (2 atoms): 14 s on 8 vCPUs (AMD EPYC).", "optB88-vdW single point of a molecule in the DFT code, with a search for lower electronic states (2 atoms): 14 s on 8 vCPUs (AMD EPYC).", "HSE06-D3(BJ) single point of a molecule in the DFT code, with a search for lower electronic states (2 atoms): 13 s on 8 vCPUs (AMD EPYC).", "ωB97M-V single point of a molecule in the DFT code, with a search for lower electronic states (2 atoms): 27 s on 8 vCPUs (AMD EPYC).", "r²SCAN+rVV10 force constants by finite differences in the DFT code, 11 runs (23 to 107 atoms): 261 to 4,790 s each on 16 vCPUs (AMD EPYC, Intel Xeon).", "r²SCAN+rVV10 force constants by finite differences in the DFT code (2 atoms): 34 s on 8 vCPUs (AMD EPYC)."]}